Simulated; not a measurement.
{"formula": "Sc12Mn5C15", "space_group": "P-62m", "property": "relaxed structure and formation energy", "method": {"name": "r²SCAN", "program": "dft", "known_error": "On magnetic metals in our tests, it missed measured formation enthalpies by 0.08 eV per atom and volumes by 2% on average. Its competing phases and elements may have used any of our builds. Put on one zero, their energies agreed within 0.13 meV per atom in nine of ten, but about one magnetic run in fifty ended in another state."}, "notes": ["A learned potential took the relaxation's first steps, and DFT finished it. No distortion of lower symmetry was looked for, except any that an order of spins or orbitals brings, so the crystal may be unstable against one.", "The hull is built from a list of measured and predicted phases of these elements, in the same method. Most of those were relaxed by a learned potential and then loosely by DFT, which in a few left the potential's cell as it was.", "In our tests the cohesive energies of 22 transition metals missed by 0.4 eV per atom on average, and a compound carries its elements' errors in proportion.", "The states at the Fermi level are averaged over about 0.1 eV.", "A label such as Sc1 counts that element's sites, in the structure's order.", "The formation energy is relative to hcp Sc (ferromagnetic in r²SCAN, unlike the real metal; the moments lower that metal by about 40 meV per Sc atom), antiferromagnetic δ-Mn (lower in r²SCAN than its usual form) and graphite.", "Our list of phases has no other structure of this formula, so none was compared.", "r²SCAN can give a metal moments that are too large, or that the real one lacks, and can choose the wrong order."], "values": {"formation_energy_eV_per_atom": -0.463, "energy_above_hull_meV_per_atom": 72, "cohesive_energy_eV_per_atom": 6.05, "band_gap_eV": 0.0, "states_at_fermi_level_per_eV_per_atom": 0.38, "unenhanced_sommerfeld_coefficient_mJ_per_K2_per_mol_of_atoms": 0.9, "density_g_per_cm3": 4.04, "volume_Å3_per_atom": 12.77, "magnetic_order": "ferrimagnetic", "kind_of_order_is_decided_in_this_method": true, "net_moment_μB_per_formula_unit": 2.41, "dimensions_of_bonding": 3, "is_polar": false, "nearest_neighbours_Å": {"C–C": 1.33, "Mn–C": 1.76, "Sc–C": 2.18}, "neighbours": {"Sc1": "4 C (2 at 2.32 and 2 at 2.34 Å), 4 Mn at 3.03 Å and 5 Sc (4 at 3.20 and 1 at 3.50 Å)", "Sc2": "8 C at 2.36 to 2.63 Å, 2 Mn at 2.96 Å and 9 Sc (4 at 3.48, 1 at 3.50 and 4 at 3.52 Å)", "Sc3": "6 C (5 at 2.18 to 2.36 and 1 at 2.77 Å), 3 Mn (1 at 2.86 and 2 at 3.02 Å) and 9 Sc at 3.20 to 3.52 Å", "Mn1": "3 C at 1.76 Å and 9 Sc (3 at 2.96 and 6 at 3.02 Å)", "Mn2": "3 C (1 at 1.80 and 2 at 1.91 Å), 2 Mn at 2.68 Å and 6 Sc (2 at 2.86 and 4 at 3.03 Å)", "C1": "2 Mn at 1.91 Å (89° apart) and 4 Sc (2 at 2.18 and 2 at 2.34 Å)", "C2": "1 C at 1.33 Å and 6 Sc (4 at 2.36 and 2 at 2.77 Å)", "C3": "1 C at 1.33 Å, 1 Mn at 1.80 Å (C–C–Mn 180°) and 4 Sc (2 at 2.35 and 2 at 2.56 Å)", "C4": "1 Mn at 1.76 Å and 5 Sc at 2.32 to 2.63 Å"}, "lowest_mixture_of_other_formulas": [{"formula": "Sc3MnC4", "space_group": "Immm", "share_of_atoms": 0.857, "formation_energy_eV_per_atom": -0.554, "structure_is_by_analogy": true}, {"formula": "Sc4C3", "space_group": "I-43d", "share_of_atoms": 0.094, "formation_energy_eV_per_atom": -0.641, "structure_is_from": "the Materials Project"}, {"formula": "Mn", "share_of_atoms": 0.049}], "energy_above_that_mixture_meV_per_atom": 72}, "structure": {"cell": {"a": 10.036, "c": 4.683}, "sites": [["Sc", "3f", 0.2135, 0, 0], ["Sc", "3f", 0.5626, 0, 0], ["Sc", "6k", 0.1839, 0.4531, 0.5], ["Mn", "2c", "1/3", "2/3", 0], ["Mn", "3g", 0.8457, 0, 0.5], ["C", "3g", 0.2131, 0, 0.5], ["C", "3g", 0.5339, 0, 0.5], ["C", "3g", 0.666, 0, 0.5], ["C", "6j", 0.1934, 0.4698, 0]], "relaxed_in": "r²SCAN", "before_relaxation": {"source": "a calculated one from the Alexandria database", "space_group": "P-62m", "cell": {"a": 9.99, "c": 4.696}, "sites": [["Sc", "3f", 0.2085, 0, 0], ["Sc", "3f", 0.5593, 0, 0], ["Sc", "6k", 0.1854, 0.4532, 0.5], ["Mn", "2c", "1/3", "2/3", 0], ["Mn", "3g", 0.8505, 0, 0.5], ["C", "3g", 0.2121, 0, 0.5], ["C", "3g", 0.5361, 0, 0.5], ["C", "3g", 0.6704, 0, 0.5], ["C", "6j", 0.1905, 0.4682, 0]]}}, "notes_on_the_results": {"notes": ["Through its 4 C, Sc1 shares edges with 5 Sc, and corners with 4 Sc (Sc–C–Sc 100 to 180°) and 6 Mn. Through its 8 C, Sc2 shares faces with 4 Sc, edges with 7 Sc and 2 Mn, and corners with 6 Sc and 2 Mn. Through its 6 C, Sc3 shares faces with 2 Sc, edges with 6 Sc and 1 Mn, and corners with 6 Sc (Sc–C–Sc 80 to 173°) and 3 Mn. Through its 3 C, Mn1 shares edges with 3 Sc, and corners with 9 Sc. Through its 3 C, Mn2 shares edges with 2 Sc, and corners with 8 Sc and 2 Mn (Mn–C–Mn 89°)."]}, "run_times": {"relaxation_and_ground_state": ["The learned potential PET-OMat, first guess at the structure, which DFT may not use (32 atoms): 7 s on 4 vCPUs (AMD EPYC).", "r²SCAN single point (32 atoms, 45 k-points, spin-polarised): 14 min on 4 vCPUs (AMD EPYC).", "r²SCAN single point, 5 runs (64 atoms, 80 k-points, spin-polarised, light settings): 2.1 to 4.2 min each on 16 vCPUs (Intel Xeon), summing to 17 min.", "r²SCAN relaxation, 5 runs: from 40 s (32 atoms, 128 k-points, 6 steps) to 8.8 min (64 atoms, 72 k-points, spin-polarised, 6 steps) on 16 vCPUs (Intel Xeon), summing to 22 min.", "r²SCAN single point, 19 runs: from 11 s (32 atoms, 144 k-points, light settings) to 4.7 min (64 atoms, 72 k-points, spin-polarised, light settings) on 16 vCPUs, summing to 32 min.", "r²SCAN relaxation, with its SCF unconverged (32 atoms, 128 k-points, spin-polarised, 7 steps): 17 min on 16 vCPUs (Intel Xeon).", "r²SCAN relaxation (32 atoms, 128 k-points, spin-polarised, 14 steps): 67 min on 16 vCPUs (Intel Xeon).", "r²SCAN single point with band energies (32 atoms, 275 k-points, bands at 84 k-points, spin-polarised): 2.8 min on 16 vCPUs (Intel Xeon).", "Together these used 43 vCPU-hours."]}}